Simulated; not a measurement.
{"formula": "Ca2MnO3", "space_group": "P-3m1", "property": "electronic permittivity and Born charges", "method": {"name": "HSE06 perturbation theory, with the ions held, on the structure from r²SCAN+U (U = 1.7 eV on Mn), in its magnetic order and averaged over that order's domains", "program": "dft", "known_error": "In our tests of HSE06 on 15 magnetic insulators, beside four in which it gave no value or didn't finish, the electronic permittivity was typically 6% from the measured one, and no crystal's mean error was much over 10%, except in two compounds of Eu, whose values were 20 and 51% too high."}, "notes": ["The indices and the reflectance, at normal incidence, hold well below the gap and above the vibrations, and the polarisability is by Clausius and Mossotti's relation. A single permittivity is a mean over directions, and the single index and the reflectance follow from the mean electronic permittivity. The principal indices are listed lowest first, and the birefringence is their spread.", "Tensors have x along a and y in the plane of a and b, and a Born tensor is that of the atom at its site's listed position, with a row for each direction of the field. An element's sites are numbered in the structure's order.", "The structure's stability wasn't tested in HSE06.", "The remaining notes are on the crystal's structure and ground state.", "In our tests on oxides of divalent Mn or Ni, the gap in r²SCAN with a U was mostly too narrow, by up to 1.8 eV.", "r²SCAN+U can choose the wrong magnetic order, or give one to a crystal that really has none."], "caution": "Some of these results are doubtful; see the notes after them.", "values": {"electronic_permittivity": 3.68, "refractive_index": 1.92, "principal_refractive_indices": [1.905, 1.924, 1.924], "birefringence": 0.019, "reflectance_below_the_gap": 0.099, "electronic_polarisability_Å3_per_formula_unit": 8.62, "electronic_permittivity_tensor": [[3.7, 0, 0], [0, 3.7, 0], [0, 0, 3.63]], "born_charges_e": [{"site": "Ca", "mean": 2.37, "tensor": [[2.3, 0, 0], [0, 2.3, 0], [0, 0, 2.5]]}, {"site": "Mn", "mean": 2.29, "tensor": [[2.47, 0, 0], [0, 2.47, 0], [0, 0, 1.91]]}, {"site": "O1", "mean": -2.37, "tensor": [[-2.3, 0, 0], [0, -2.3, 0], [0, 0, -2.5]]}, {"site": "O2", "mean": -2.33, "tensor": [[-2.39, 0, 0], [0, -2.39, 0], [0, 0, -2.21]]}]}, "structure": {"cell": {"a": 3.316, "c": 8.039}, "sites": [["Ca", "2d", "1/3", "2/3", 0.3256], ["Mn", "1a", 0, 0, 0], ["O", "1b", 0, 0, 0.5], ["O", "2d", "1/3", "2/3", 0.8456]], "relaxed_in": "r²SCAN+U (U = 1.7 eV on Mn)", "starting_structure": "a calculated one from the Open Quantum Materials Database"}, "ground_state": {"method": "r²SCAN+U", "program": "dft", "energy_above_hull_meV_per_atom": 20, "magnetic_order": "antiferromagnetic"}, "notes_on_the_results": {"notes": ["Those differ slightly, which adds to the error of any difference between the runs, and can by itself fail a check.", "The field's k-mesh was a little too coarse. So HSE06's response is corrected by half of the change that PBEsol+U shows from that mesh to a converged one, since HSE06's electronic permittivity changed by about that share in our tests. Uncorrected, the mean electronic permittivity is 3.64.", "The remaining notes are on the crystal's structure and ground state.", "In its magnetic order, a distortion shifts atoms by up to 0.02 Å, which is averaged out in the structure that is given."]}, "run_times": {"this_property": ["HSE06 single point (24 atoms, 8 k-points, spin-polarised): 29 s on 16 vCPUs (AMD EPYC).", "HSE06 DFPT permittivity and Born charges with their ground state (24 atoms, 8 k-points, spin-polarised): 27 min on 16 vCPUs (Intel Xeon).", "PBEsol+U single point (24 atoms, 36 k-points, spin-polarised): 13 s on 4 vCPUs (AMD EPYC).", "PBEsol+U single point (24 atoms, 140 k-points, spin-polarised): 13 s on 16 vCPUs (AMD EPYC).", "PBEsol+U single point with band energies, 2 runs (24 atoms, 140 k-points, spin-polarised): 21 s (bands at 31 k-points) and 94 s (bands at 94 k-points) on 16 vCPUs.", "PBEsol+U DFPT permittivity and Born charges with their ground state (24 atoms, 8 k-points, spin-polarised): 50 s on 16 vCPUs (AMD EPYC).", "PBEsol+U DFPT permittivity and Born charges with their ground state (24 atoms, 36 k-points, further k-points of its own for the field's response, spin-polarised): 43 s on 16 vCPUs (AMD EPYC).", "Together these used 8.3 vCPU-hours."]}}